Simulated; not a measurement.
{"formula": "ZnIn2Se2S2", "space_group": "C2", "property": "Raman spectrum", "method": {"name": "harmonic modes at Γ, from force constants by displacements in r²SCAN+rVV10, and Born charges and Raman tensors by perturbation theory in r²SCAN, with Placzek's formula for a powder's areas at 532 nm and 300 K, off resonance", "program": "The DFT code, with our own scripts for the modes, their symmetries and their areas", "known_error": "In our tests on 40 insulators, half of 110 measured Raman lines were met within 1.4%, and nine in ten within 7%; the line of largest area was the one that is measured strongest in 8 of 10 crystals (whose spectra we took from memory), and no efficiency was set against a measured one."}, "notes": ["Strongest means of largest area. Widths aren't calculated, and a narrow line may stand taller.", "Only a few kinds of bond are examined in naming a mode's motion, so it may also stretch others.", "The remaining notes are on the crystal's structure and ground state.", "The gap in r²SCAN+rVV10 is typically 20 to 30% too narrow, by our tests."], "caution": "Some of these results are doubtful; see the notes after them.", "values": {"lines_allowed_by_symmetry": 18, "strongest_line_cm-1": 169, "strongest_line_percent_of_area": 44, "strongest_line_efficiency_1e-9_per_cm_per_sr": 2700, "total_efficiency_1e-9_per_cm_per_sr": 6200, "lines": [{"frequency_cm-1": 72, "symmetry": "B", "area_percent_of_strongest": 3, "kinetic_energy_and_motion": "In 50%, Se 27%"}, {"frequency_cm-1": 78, "symmetry": "B", "area_percent_of_strongest": 2, "kinetic_energy_and_motion": "In 68%"}, {"frequency_cm-1": 82, "symmetry": "A", "area_percent_of_strongest": 7, "kinetic_energy_and_motion": "In 38%, Zn 35%, Se 22%"}, {"frequency_cm-1": 88, "symmetry": "B", "area_percent_of_strongest": 6, "kinetic_energy_and_motion": "Se 47%, In 29%, Zn 24%"}, {"frequency_cm-1": 108, "symmetry": "B", "area_percent_of_strongest": 11, "kinetic_energy_and_motion": "Zn 42%, S 30%, In 27%"}, {"frequency_cm-1": 110, "symmetry": "A", "area_percent_of_strongest": 29, "kinetic_energy_and_motion": "In 53%, Se 42%"}, {"frequency_cm-1": 169, "symmetry": "A", "area_percent_of_strongest": 100, "kinetic_energy_and_motion": "Se 44%, S 33%"}, {"frequency_cm-1": 186, "symmetry": "B", "area_percent_of_strongest": 1, "kinetic_energy_and_motion": "Zn 56%, Se 39%; stretches Zn–Se"}, {"frequency_cm-1": 202, "symmetry": "A", "area_percent_of_strongest": 29, "kinetic_energy_and_motion": "Se 79%; stretches Zn–Se"}, {"frequency_cm-1": 205, "symmetry": "B", "area_percent_of_strongest": 2, "kinetic_energy_and_motion": "Se 52%, In 46%"}, {"frequency_cm-1": 208, "symmetry": "A", "area_percent_of_strongest": 6, "kinetic_energy_and_motion": "Se 75%, In 17%"}, {"frequency_cm-1": 218, "symmetry": "B", "area_percent_of_strongest": 3, "kinetic_energy_and_motion": "Se 56%, In 42%"}, {"frequency_cm-1": 240, "symmetry": "B", "area_percent_of_strongest": 7, "kinetic_energy_and_motion": "S 56%, Zn 24%, In 17%"}, {"frequency_cm-1": 241, "symmetry": "A", "area_percent_of_strongest": 8, "kinetic_energy_and_motion": "S 56%, Zn 19%, In 18%"}, {"frequency_cm-1": 287, "symmetry": "B", "area_percent_of_strongest": "<1", "kinetic_energy_and_motion": "S 78%; stretches Zn–S"}, {"frequency_cm-1": 302, "symmetry": "A", "area_percent_of_strongest": 4, "kinetic_energy_and_motion": "S 92%"}, {"frequency_cm-1": 307, "symmetry": "B", "area_percent_of_strongest": 2, "kinetic_energy_and_motion": "S 85%"}, {"frequency_cm-1": 316, "symmetry": "A", "area_percent_of_strongest": 8, "kinetic_energy_and_motion": "S 92%"}], "optical_modes_by_where_symmetry_allows_them": {"Raman and infrared": "8A + 10B"}, "mean_electronic_permittivity": 6.24}, "structure": {"cell": {"a": 7.849, "b": 11.291, "c": 5.585, "beta": 134.44}, "sites": [["Zn", "2a", 0, 0, 0], ["In", "2a", 0, 0.503, 0], ["In", "2b", 0, 0.7586, 0.5], ["Se", "4c", 0.2104, 0.1372, 0.477], ["S", "4c", 0.2469, 0.3772, 0.9741]], "relaxed_in": "r²SCAN+rVV10", "starting_structure": "a calculated one from the Open Quantum Materials Database"}, "ground_state": {"method": "r²SCAN+rVV10", "program": "dft", "energy_above_hull_meV_per_atom": 20, "magnetic_order": "none"}, "notes_on_the_results": {"notes": ["In the vibration at 169 cm⁻¹, with the largest move of an atom taken as 0.1 Å, the first-order changes of length include +0.02 Å for Zn–S (2.34 Å long), +0.06 Å for Zn–Se (2.46 Å long), +0.01 to +0.02 Å for In–S (2.49 Å long) and +0.03 to +0.07 Å for In–Se (2.58 to 2.59 Å long).", "For the three strongest lines, the sites with at least 15% of the kinetic energy are: Se (44%) and S (33%) in the A line at 169 cm⁻¹; In2 (48%) and Se (42%) in the A line at 110 cm⁻¹; Se (79%) in the A line at 202 cm⁻¹. An element's sites are numbered in the structure's order.", "With a least direct gap of only 1.63 eV in r²SCAN+rVV10, the Raman strengths are rough, and in our test a gap of 1.2 eV gave ZnO the wrong strongest line. They grow fast as a gap narrows, so any error in the gap shows in them, and a laser of 2.33 eV that is near the real gap, or above it, gives other strengths, by resonance.", "Polar modes are given at their transverse frequencies, with only the Raman area that is scattered within about 15 cm⁻¹ of those. Their longitudinal and oblique waves scatter at other frequencies, up to 333 cm⁻¹, and are left out of the lines, the total and the shares.", "A separate calculation of its harmonic spectrum, by frozen waves, found no imaginary mode at its own wavevectors."]}, "run_times": {"this_property": ["r²SCAN+rVV10 finite-difference Γ-point phonons with their ground state (7 atoms, 90 k-points): 71 s on 16 vCPUs (AMD EPYC).", "r²SCAN DFPT permittivity and Born charges with their ground state (7 atoms, 90 k-points, 320-point k-mesh for the density and further k-points of its own for the field's response): 72 s on 16 vCPUs (AMD EPYC).", "r²SCAN DFPT Raman tensors and χ⁽²⁾ with their ground state (7 atoms, 4×4×4 k-mesh, 1,053-point k-mesh for the density and further k-points of its own for the field's response): 13 min on 16 vCPUs (Intel Xeon).", "Together these used 4.2 vCPU-hours."]}}